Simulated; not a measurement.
{"series": "Binding of Cl⁻, to give Ce(IV) with n × chloride, at a net charge of +4 − n", "what_changes": "the number of ligands, n", "about": "These values are gathered from the members' own records, and the series may have further members that aren't given here. A pair of members is compared in the methods that have both. The methods disagree on it if two put it in opposite orders, each by more than any stated margin, and it's otherwise too close to tell if one is within that margin. Signs are counted likewise. A percentage is null where the mean size is within the margin. Agreement between methods doesn't show that they're right.", "quantities": [{"quantity": "log₁₀ K of binding, with 12 outer waters", "methods_and_checks": ["Single points in def2-TZVPD and SMD water, with any CCSD(T) in a local approximation (DLPNO) and near its basis limit, on B3LYP-D4's structures and vibrations of the lowest forms that a learned potential proposed, at 25 °C. Any CCSD(T) has ωB97M-V's outer waters. All methods share their arrangements, which scatter by about 6 kJ/mol a solute, so small differences between members may be chance. Against 553 binding constants that were measured, or follow from measured constants, ωB97M-V's values with 12 outer waters were 2.5 powers of ten off on average (50% of their mean size), with a mean error of +1.8. The other methods' average misses were: PBE0-D3(BJ) 3.3, r²SCAN-D4 2.9, CCSD(T) 2.5 (on 131). Between like-charged cases that differ only in the ion or the ligand, the 2741 changes were off by 67% of their measured mean size, and 92% of the 1754 of a power of ten or more had the right sign. Within one oxidation state, the 2708 changes were off by 67% of their measured mean size, and 92% of the 1736 of a power of ten or more had the right sign. The check of ωB97M-V, whose marks were 2 powers of ten, 50% and 85%, was missed."], "members": [{"member": "n = 1", "note": "[Ce(H₂O)₉]⁴⁺ + Cl⁻ ⇌ [CeCl(H₂O)₇]³⁺ + 2 H₂O.", "ωB97M-V": -1.1, "PBE0-D3(BJ)": 2.7, "r²SCAN-D4": 0.9}, {"member": "n = 2", "note": "[CeCl(H₂O)₇]³⁺ + Cl⁻ ⇌ [CeCl₂(H₂O)₆]²⁺ + H₂O.", "ωB97M-V": -1.6, "PBE0-D3(BJ)": -0.5, "r²SCAN-D4": -0.4}], "agreement": {"margin": 0.5, "all methods": {"on_each_member's_sign": {"agree": 0, "disagree": 1, "too_close_to_tell": 1}, "on_each_pair's_order": {"agree": 0, "disagree": 0, "too_close_to_tell": 1}}, "PBE0-D3(BJ) against ωB97M-V": {"on_each_member's_sign": {"agree": 0, "disagree": 1, "too_close_to_tell": 1}, "on_each_pair's_order": {"agree": 0, "disagree": 0, "too_close_to_tell": 1}, "mean_difference": 2.45, "mean_absolute_difference_as_percent_of_the_mean_size": 181.5, "mean_absolute_difference_in_changes_between_members_as_percent_of_their_mean_size": null}, "r²SCAN-D4 against ωB97M-V": {"on_each_member's_sign": {"agree": 0, "disagree": 1, "too_close_to_tell": 1}, "on_each_pair's_order": {"agree": 0, "disagree": 0, "too_close_to_tell": 1}, "mean_difference": 1.6, "mean_absolute_difference_as_percent_of_the_mean_size": 118.5, "mean_absolute_difference_in_changes_between_members_as_percent_of_their_mean_size": null}}}, {"quantity": "log₁₀ K of binding, with no outer waters", "methods_and_checks": ["Single points in def2-TZVPD and SMD water, with any CCSD(T) in a local approximation (DLPNO) and near its basis limit, on B3LYP-D4's structures and vibrations of the lowest forms that a learned potential proposed, at 25 °C. Each species' form was chosen by ωB97M-V, allowing for outer waters, and so needn't be its lowest without them, or in another method. Against 553 binding constants that were measured, or follow from measured constants, ωB97M-V's values with no outer waters were 9.3 powers of ten off on average (185% of their mean size), with a mean error of +9.3. The other methods' average misses were: PBE0-D3(BJ) 10.0, r²SCAN-D4 10.1, LC-ωPBE-D3(BJ) 10.4, CCSD(T) 9.1 (on 188). Between like-charged cases that differ only in the ion or the ligand, the 2741 changes were off by 121% of their measured mean size, and 93% of the 1754 of a power of ten or more had the right sign. Within one oxidation state, the 2708 changes were off by 120% of their measured mean size, and 93% of the 1736 of a power of ten or more had the right sign. The check of ωB97M-V, whose marks were 2 powers of ten, 50% and 85%, was missed."], "members": [{"member": "n = 1", "note": "[Ce(H₂O)₉]⁴⁺ + Cl⁻ ⇌ [CeCl(H₂O)₇]³⁺ + 2 H₂O.", "ωB97M-V": 9.8, "PBE0-D3(BJ)": 12.7, "r²SCAN-D4": 11.7, "LC-ωPBE-D3(BJ)": 12.0}, {"member": "n = 2", "note": "[CeCl(H₂O)₇]³⁺ + Cl⁻ ⇌ [CeCl₂(H₂O)₆]²⁺ + H₂O.", "ωB97M-V": 10.1, "PBE0-D3(BJ)": 11.5, "r²SCAN-D4": 11.9, "LC-ωPBE-D3(BJ)": 10.8}], "agreement": {"margin": 0.5, "all methods": {"on_each_member's_sign": {"agree": 2, "disagree": 0}, "on_each_pair's_order": {"agree": 0, "disagree": 0, "too_close_to_tell": 1}}, "PBE0-D3(BJ) against ωB97M-V": {"on_each_member's_sign": {"agree": 2, "disagree": 0}, "on_each_pair's_order": {"agree": 0, "disagree": 0, "too_close_to_tell": 1}, "mean_difference": 2.15, "mean_absolute_difference_as_percent_of_the_mean_size": 21.6, "mean_absolute_difference_in_changes_between_members_as_percent_of_their_mean_size": null}, "r²SCAN-D4 against ωB97M-V": {"on_each_member's_sign": {"agree": 2, "disagree": 0}, "on_each_pair's_order": {"agree": 0, "disagree": 0, "too_close_to_tell": 1}, "mean_difference": 1.85, "mean_absolute_difference_as_percent_of_the_mean_size": 18.6, "mean_absolute_difference_in_changes_between_members_as_percent_of_their_mean_size": null}, "LC-ωPBE-D3(BJ) against ωB97M-V": {"on_each_member's_sign": {"agree": 2, "disagree": 0}, "on_each_pair's_order": {"agree": 0, "disagree": 0, "too_close_to_tell": 1}, "mean_difference": 1.45, "mean_absolute_difference_as_percent_of_the_mean_size": 14.6, "mean_absolute_difference_in_changes_between_members_as_percent_of_their_mean_size": null}}}, {"quantity": "the product's shortest bond from the centre to that ligand, in Å", "methods_and_checks": ["B3LYP-D4 in C-PCM water, with no outer waters. Each species' form was chosen by ωB97M-V, allowing for outer waters, and so needn't be its lowest without them, or in another method."], "members": [{"member": "n = 1", "note": "In [CeCl(H₂O)₇]³⁺.", "B3LYP-D4": 2.592}, {"member": "n = 2", "note": "In [CeCl₂(H₂O)₆]²⁺.", "B3LYP-D4": 2.603}]}]}